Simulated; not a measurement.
{"formula": "La7GdO12", "space_group": "I2_12_12_1", "property": "surface energy and band edges", "of": {"face": "(0 1 1)", "terminations": ["Gd, with 3 O at 0.11 Å beneath it as cut", "LaO2, with O at 0.13 Å, 2 La at 0.25 Å, O at 0.35 Å, LaO2 at 0.51 Å and La4O6 at 2.28 Å beneath it as cut"]}, "method": {"name": "r²SCAN on a slab, with HSE06 for the band edges that are marked so", "program": "dft", "known_error": "Magnets with a gap are untested, and on ten faces of other crystals ionisation energies were on average 0.8 eV too low in r²SCAN and 0.4 eV off in HSE06, and up to 1.7 and 1.1 too low."}, "notes": ["The slab was started in the crystal's magnetic order, and no other was tried at the face.", "The band edges are the crystal's own, and leave out the face's states in the gap, which either side may hold.", "The moments are sizes, for each element's outermost atoms, however deep those lie. Each is within a sphere whose radius is about 0.4 of its atom's shortest bond, so a change in that bond at the face changes the value by that alone.", "The cut breaks 10.0 La–O (2.40 to 2.50 Å) and 3.3 Gd–O (2.31 to 2.44 Å) bonds per nm², for the two new faces together.", "The slab's two sides differ, so its energy and stress are their means, and any pair of numbers is in the order of the terminations.", "The slab's atoms weren't shaken in DFT, so any distortion that orders the orbitals at the face may have been missed. In our tests with a U on six faces whose ions have a choice of orbitals, shaking lowered two surface energies, by 12 and 23%.", "The slab is bare and stoichiometric. A learned potential (PET-OMat, with Tb for Gd) chose its cut and starting positions, from which r²SCAN relaxed it, with its middle held. A reconstruction may have been missed.", "The remaining notes are on the crystal's structure and ground state.", "The gap in r²SCAN is typically 20 to 30% too narrow, by our tests.", "r²SCAN can choose the wrong magnetic order, or give one to a crystal that really has none."], "caution": "Some of these results are doubtful; see the notes after them.", "structure": {"cell": {"a": 11.294, "b": 11.302, "c": 11.319}, "sites": [["La", "4a", 0.2208, 0, 0.25], ["La", "4a", 0.724, 0, 0.25], ["La", "4b", 0.25, 0.7783, 0], ["La", "4c", 0, 0.25, 0.2186], ["La", "4c", 0, 0.25, 0.7234], ["La", "8d", 0.0011, 0.0038, 0.9975], ["Gd", "4b", 0.25, 0.2811, 0], ["O", "8d", 0.1006, 0.1375, 0.3713], ["O", "8d", 0.108, 0.3556, 0.8741], ["O", "8d", 0.1284, 0.1019, 0.6405], ["O", "8d", 0.129, 0.3973, 0.1356], ["O", "8d", 0.1391, 0.3725, 0.6027], ["O", "8d", 0.1442, 0.1335, 0.0978]], "relaxed_in": "r²SCAN", "starting_structure": "a guess, made by putting other elements into another crystal's structure, and relaxing or resizing it with learned potentials", "slab": {"atoms": 120, "thickness_A": 24.0, "surface_cell": {"a": 9.79, "b": 9.79, "gamma": 109.6}}}, "values": {"mean_surface_energy_J_per_m2": 0.96, "ionisation_energy_eV": [4.64, 4.47], "electron_affinity_eV": [0.71, 0.54], "ionisation_energy_hse06_eV": [5.29, 5.12], "electron_affinity_hse06_eV": [0.29, 0.12], "filled_surface_states_above_valence_top_eV": 0.34, "empty_surface_states_below_conduction_bottom_eV": 0.43, "mean_tensile_surface_stress_averaged_over_directions_N_per_m": 0.1, "outer_atoms_move_out_from_slab_middle_A": [{"Gd": -0.27}, {"La": -0.17, "O": -0.15}], "moment_within_spheres_of_topmost_atoms_μB": [{"Gd": 6.76}, {"Gd": 6.87}], "their_moment_within_spheres_in_the_crystal_μB": [{"Gd": 6.86}, {"Gd": 6.86}]}, "ground_state": {"method": "r²SCAN", "program": "dft", "energy_above_hull_meV_per_atom": 8, "magnetic_order": "ferromagnetic", "kind_of_order_is_decided_in_this_method": false}, "notes_on_the_results": {"notes": ["The lowest of the face's empty states lies only 0.97 eV under the lower of the two vacuum levels. If it's on that side, it may reach well outside the face.", "Another cut of this face gives 0.93 J/m², as the mean of its two sides.", "The remaining notes are on the crystal's structure and ground state.", "The magnetic order is undecided, since the lowest states are too close to rank with confidence."]}, "run_times": {"this_property": ["The learned potential PET-OMat, first guess at the structure, which DFT may not use (40 atoms): 11 s on 4 vCPUs (AMD EPYC).", "The learned potential PET-OMat, screening and relaxations of candidate slabs, 4 runs: from 1.7 min (at most 96 atoms, 1 face) to 5.7 min (at most 200 atoms, 7 faces) on 16 vCPUs, summing to 12 min.", "r²SCAN single point, 23 runs (spin-polarised): from 37 s (40 atoms, 32 k-points) to 12 min (240 atoms, 4 k-points, cell with vacuum) on 16 vCPUs (AMD EPYC), summing to 92 min.", "r²SCAN relaxation in a fixed cell, 2 runs (4 k-points, spin-polarised, cell with vacuum): 6.9 min (160 atoms, 5 steps) and 11 min (240 atoms, 6 steps) on 32 vCPUs (AMD EPYC).", "r²SCAN relaxation in a fixed cell, 8 runs (4 k-points, spin-polarised, cell with vacuum): from 1.8 min (80 atoms, 4 steps) to 5.8 min (120 atoms, 8 steps) on 16 vCPUs (AMD EPYC), summing to 27 min.", "r²SCAN single point with band energies (240 atoms, 4 k-points, bands at 14 k-points, spin-polarised, cell with vacuum): 26 min on 32 vCPUs (AMD EPYC).", "r²SCAN single point with band energies (40 atoms, 2×2×2 k-mesh, bands at 1 k-point, spin-polarised): 51 s on 4 vCPUs (Intel Xeon).", "r²SCAN single point with band energies, 5 runs (spin-polarised): from 23 s (40 atoms, 16 k-points, bands at 1 k-point) to 11 min (120 atoms, 9 k-points, bands at 14 k-points, cell with vacuum) on 16 vCPUs (AMD EPYC), summing to 40 min.", "HSE06 single point with band energies (40 atoms, 2×2×2 k-mesh, bands at 1 k-point, spin-polarised): 46 s on 32 vCPUs (AMD EPYC).", "HSE06 single point, 5 runs (spin-polarised, cell with vacuum): from 6.3 min (80 atoms, 4 k-points) to 9.0 min (160 atoms, 1 k-point) on 16 vCPUs (AMD EPYC), summing to 37 min.", "Together these used 79 vCPU-hours.", "These runs were for 5 cuts of its faces together."]}}